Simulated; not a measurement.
{"series": "surface segregation, as the face changes (dopant: C; crystal: Ge; cover: Cl)", "what_changes": "the face", "about": "These values are gathered from the members' own records, and the series may have further members that aren't given here. A pair of members is compared in the methods that have both. The methods disagree on it if two put it in opposite orders, each by more than any stated margin, and it's otherwise too close to tell if one is within that margin. Signs are counted likewise. A percentage is null where the mean size is within the margin. Agreement between methods doesn't show that they're right.", "quantities": [{"quantity": "the segregation energy from a deep layer to the lowest site in the outermost layer of the atoms that it replaces, with any cover left in place, in eV", "methods_and_checks": ["Plane-wave PAW DFT on slabs in the DFT code, with no zero-point terms. The structures were relaxed with r²SCAN+rVV10, and any other method is a single point on those. This sort of step missed our check against measurements. Against 6 measured segregation enthalpies on Si(001) and Ge(001), r²SCAN+rVV10 was off by 0.29 eV on average (53% of their mean size), and too low in 4. On the same structures the error was 0.30 eV (53%) in HSE06-D3(BJ), 0.26 eV (47%) in rev-vdW-DF2, 0.28 eV (51%) in RPBE. Of 9 differences over 0.3 eV between those cases, r²SCAN+rVV10 had the right sign in 8, and was off by 0.39 eV (72%) on average. The references are all one laboratory's, from growth that may not have reached equilibrium, and no compound was checked. RPBE has no dispersion term, so can put a state that dispersion binds, as it does a large adsorbed molecule, far too high. The methods' agreement is therefore also counted without it. "], "members": [{"member": "(001)-2×1, in a cell of four dimers", "r²SCAN+rVV10": 0.16, "HSE06-D3(BJ)": 0.11, "rev-vdW-DF2": 0.14, "RPBE": 0.14}, {"member": "(110)", "r²SCAN+rVV10": -0.63, "HSE06-D3(BJ)": -0.75, "rev-vdW-DF2": -0.54, "RPBE": -0.63, "ωB97M-V": -0.71}], "agreement": {"margin": 0.03, "all methods but RPBE": {"on_each_member's_sign": {"agree": 2, "disagree": 0}, "on_each_pair's_order": {"agree": 1, "disagree": 0}}, "all methods": {"on_each_member's_sign": {"agree": 2, "disagree": 0}, "on_each_pair's_order": {"agree": 1, "disagree": 0}}, "HSE06-D3(BJ) against r²SCAN+rVV10": {"on_each_member's_sign": {"agree": 2, "disagree": 0}, "on_each_pair's_order": {"agree": 1, "disagree": 0}, "mean_difference": -0.085, "mean_absolute_difference_as_percent_of_the_mean_size": 21.5, "mean_absolute_difference_in_changes_between_members_as_percent_of_their_mean_size": 8.9}, "rev-vdW-DF2 against r²SCAN+rVV10": {"on_each_member's_sign": {"agree": 2, "disagree": 0}, "on_each_pair's_order": {"agree": 1, "disagree": 0}, "mean_difference": 0.035, "mean_absolute_difference_as_percent_of_the_mean_size": 13.9, "mean_absolute_difference_in_changes_between_members_as_percent_of_their_mean_size": 13.9}, "RPBE against r²SCAN+rVV10": {"on_each_member's_sign": {"agree": 2, "disagree": 0}, "on_each_pair's_order": {"agree": 1, "disagree": 0}, "mean_difference": -0.01, "mean_absolute_difference_as_percent_of_the_mean_size": 2.5, "mean_absolute_difference_in_changes_between_members_as_percent_of_their_mean_size": 2.5}}}, {"quantity": "the segregation energy from a deep layer to the lowest site in the second outermost layer of the atoms that it replaces, with any cover left in place, in eV", "methods_and_checks": ["Plane-wave PAW DFT on slabs in the DFT code, with no zero-point terms. The structures were relaxed with r²SCAN+rVV10, and any other method is a single point on those. This sort of step missed our check against measurements. Against 6 measured segregation enthalpies on Si(001) and Ge(001), r²SCAN+rVV10 was off by 0.29 eV on average (53% of their mean size), and too low in 4. On the same structures the error was 0.30 eV (53%) in HSE06-D3(BJ), 0.26 eV (47%) in rev-vdW-DF2, 0.28 eV (51%) in RPBE. Of 9 differences over 0.3 eV between those cases, r²SCAN+rVV10 had the right sign in 8, and was off by 0.39 eV (72%) on average. The references are all one laboratory's, from growth that may not have reached equilibrium, and no compound was checked. RPBE has no dispersion term, so can put a state that dispersion binds, as it does a large adsorbed molecule, far too high. The methods' agreement is therefore also counted without it. "], "members": [{"member": "(001)-2×1, in a cell of four dimers", "r²SCAN+rVV10": -0.45, "HSE06-D3(BJ)": -0.47, "rev-vdW-DF2": -0.43, "RPBE": -0.42}, {"member": "(110)", "r²SCAN+rVV10": -0.68, "HSE06-D3(BJ)": -0.74, "rev-vdW-DF2": -0.6, "RPBE": -0.61, "ωB97M-V": -0.76}], "agreement": {"margin": 0.03, "all methods but RPBE": {"on_each_member's_sign": {"agree": 2, "disagree": 0}, "on_each_pair's_order": {"agree": 1, "disagree": 0}}, "all methods": {"on_each_member's_sign": {"agree": 2, "disagree": 0}, "on_each_pair's_order": {"agree": 1, "disagree": 0}}, "HSE06-D3(BJ) against r²SCAN+rVV10": {"on_each_member's_sign": {"agree": 2, "disagree": 0}, "on_each_pair's_order": {"agree": 1, "disagree": 0}, "mean_difference": -0.04, "mean_absolute_difference_as_percent_of_the_mean_size": 7.1, "mean_absolute_difference_in_changes_between_members_as_percent_of_their_mean_size": 17.4}, "rev-vdW-DF2 against r²SCAN+rVV10": {"on_each_member's_sign": {"agree": 2, "disagree": 0}, "on_each_pair's_order": {"agree": 1, "disagree": 0}, "mean_difference": 0.05, "mean_absolute_difference_as_percent_of_the_mean_size": 8.8, "mean_absolute_difference_in_changes_between_members_as_percent_of_their_mean_size": 26.1}, "RPBE against r²SCAN+rVV10": {"on_each_member's_sign": {"agree": 2, "disagree": 0}, "on_each_pair's_order": {"agree": 1, "disagree": 0}, "mean_difference": 0.05, "mean_absolute_difference_as_percent_of_the_mean_size": 8.8, "mean_absolute_difference_in_changes_between_members_as_percent_of_their_mean_size": 17.4}}}]}